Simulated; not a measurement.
{"formula": "CrMn4Ga", "space_group": "C2/m", "property": "Bader charges", "method": {"name": "r²SCAN, with Bader's analysis of the density", "program": "our DFT code", "known_error": "In our tests on over 100 crystals, our DFT code's and VASP's mean charges of an element differed by 0.01 e in the median, and by about 0.3 e at most, in perchlorates, where our DFT code's match a calculation with all the electrons."}, "notes": ["A Bader charge is not an oxidation state: in a salt it's usually smaller, and in an alloy it also counts how the atoms share the space.", "Our own script averages the atoms' charges, and gives any maximum of the density on a bond between two like atoms of a non-metal or metalloid to those atoms.", "Electrons between the atoms, as in an electride, count as an atom's unless the density has a maximum there.", "The remaining notes are on the crystal's structure and ground state.", "r²SCAN puts the magnetic metals Cr, Fe and Co too low in energy beside many of their compounds, so one that has been made can seem unstable, most of all where that element is among its competing phases.", "r²SCAN can give a metal moments that are too large, or that the real one lacks, and can choose the wrong order.", "r²SCAN's large moments on Mn made several metals' volumes over 5% too large in our tests."], "values": {"mean_charges_e": {"Cr": 0.18, "Mn": 0.1, "Ga": -0.57}, "mean_basin_volumes_Å3": {"Cr": 13.9, "Mn": 14.1, "Ga": 17.3}}, "structure": {"cell": {"a": 9.655, "b": 3.131, "c": 6.098, "beta": 108.49}, "sites": [["Cr", "2a", 0, 0, 0], ["Mn", "4i", 0.3322, 0, 0.1606], ["Mn", "4i", 0.3315, 0, 0.6701], ["Ga", "2c", 0, 0, 0.5]], "relaxed_in": "r²SCAN", "starting_structure": "a calculated one from the Alexandria database"}, "ground_state": {"method": "r²SCAN", "program": "our DFT code", "energy_above_hull_meV_per_atom": 34, "magnetic_order": "antiferromagnetic"}, "run_times": {"this_property": ["Our DFT code, r²SCAN single point with Bader charges (12 atoms, 480 k-points, spin-polarised): 85 s on 16 vCPUs (AMD EPYC)."]}}